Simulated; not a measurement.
{"formula": "MgAgAl", "space_group": "Amm2", "property": "electric field gradients and quadrupole couplings", "method": {"name": "r²SCAN", "program": "dft", "known_error": "In our tests on 74 crystals, 83 quadrupole couplings of various elements lay typically 10% from the measured ones, and within 25% four times in five, though small ones can be far off."}, "notes": ["The gradients are for atoms at rest. Vzz is the tensor's principal value of largest size. A coupling is the size of eQVzz/h, for the isotope's tabulated quadrupole moment Q (Stone, IAEA, INDC(NDS)-0833, 2021). A site's number counts its element's sites in the structure's order."], "caution": "Some of these results are doubtful; see the notes after them.", "values": {"sites": {"Mg1": {"Vzz_1e21_V_per_m2": 0.36, "asymmetry": 0.67, "isotope": "25Mg", "quadrupole_coupling_size_MHz": 1.71, "highest_NQR_line_MHz": 0.479}, "Mg2": {"Vzz_1e21_V_per_m2": 0.25, "asymmetry": 0.48, "isotope": "25Mg", "quadrupole_coupling_size_MHz": 1.22, "highest_NQR_line_MHz": 0.35}, "Ag1": {"Vzz_1e21_V_per_m2": -5.44, "asymmetry": 0.18}, "Ag2": {"Vzz_1e21_V_per_m2": -6.55, "asymmetry": 0.42}, "Al1": {"Vzz_1e21_V_per_m2": -1.73, "asymmetry": 0.48, "Vzz_axis": "along c", "isotope": "27Al", "quadrupole_coupling_size_MHz": 6.14, "highest_NQR_line_MHz": 1.77}, "Al2": {"Vzz_1e21_V_per_m2": 0.84, "asymmetry": 0.64, "Vzz_axis": "along b", "isotope": "27Al", "quadrupole_coupling_size_MHz": 2.97, "highest_NQR_line_MHz": 0.833}, "Al3": {"Vzz_1e21_V_per_m2": 0.78, "asymmetry": 0.32, "Vzz_axis": "at 67° to its shortest bond (to Al)", "isotope": "27Al", "quadrupole_coupling_size_MHz": 2.77, "highest_NQR_line_MHz": 0.814}}}, "structure": {"cell": {"a": 8.765, "b": 5.43, "c": 9.166}, "sites": [["Mg", "4c", 0.1839, 0, 0], ["Mg", "4c", 0.3085, 0, 0.332], ["Ag", "4c", 0.2599, 0, 0.6585], ["Ag", "4d", 0, 0.247, 0.2643], ["Al", "2a", 0, 0, 0.5089], ["Al", "2b", 0.5, 0, 0.8346], ["Al", "4e", 0.5, 0.243, 0.08]], "relaxed_in": "r²SCAN", "starting_structure": "a calculated one from the Materials Project"}, "ground_state": {"method": "r²SCAN", "program": "dft", "energy_above_hull_meV_per_atom": 23, "magnetic_order": "none"}, "notes_on_the_results": {"notes": ["At Al2, a coarser mesh of k-points changes the gradient by 12%.", "At Al3, a coarser mesh of k-points changes the gradient by 7%.", "By Löwdin's projections, Al1's p orbital along the axis of Vzz holds 1.09 electrons, and the two across it 1.09 each on average; Al2's p orbital along the axis of Vzz holds 0.96 electrons, and the two across it 0.97 each on average; Al3's p orbital along the axis of Vzz holds 0.97 electrons, and the two across it 0.96 each on average. These counts move charge from anions to cations, so they compare only between sites with like neighbours, and to about 0.03 electron. In our tests an imbalance of under 0.2 electron followed the gradient poorly.", "At Mg1, Mg2, Ag1 and Ag2, a coarser mesh of k-points may change the gradient by up to a quarter, or by 0.04 × 10²¹ V/m² where it is small.", "The remaining notes are on the crystal's structure and ground state.", "The crystal lies 23 meV per atom above another structure of this formula, one from our own calculations in space group Cmcm."]}, "run_times": {"this_property": ["r²SCAN single point with electric field gradients, 2 runs (12 atoms): 18 s (500 k-points) and 34 s (1,008 k-points) on 16 vCPUs (Intel Xeon).", "r²SCAN single point (12 atoms, 500 k-points): 26 s on 16 vCPUs (Intel Xeon).", "Together these used 21 vCPU-minutes."]}}